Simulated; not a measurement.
{"formula": "BaSr4S5", "space_group": "Immm", "property": "lattice thermal conductivity", "of": {"temperature_K": 600}, "method": {"name": "the phonons' Boltzmann equation with three-phonon, four-phonon and isotope scattering, and wave-like tunnelling between branches, on forces from r²SCAN+rVV10", "program": "The DFT code, phono3py 4.13 and FourPhonon 1.3, with our own scripts for the force constants", "known_error": "In our test of r²SCAN near 300 K on 44 crystals that are bonded in three dimensions, it lay typically 13% above single crystals' measured values and 50% above polycrystals', and one in ten was off by a factor of 2."}, "notes": ["Ba and Sr are ordered here on sites with like surroundings, over which a real sample may mix them at random. The conductivity is the ordered model's. Scattering by disorder is left out, so the disordered alloy's may be several times lower, above all where it mixes unlike masses.", "The conductivity is a mean over directions, for the perfect lattice as it is at 0 K, whether or not that survives to this temperature.", "The force constants were fitted to the forces in 128 randomly displaced supercells, with Born charges found by perturbation theory with r²SCAN.", "The strongest bonds set the cubic forces' share, which says little of a loosely held atom.", "The carriers' medians are weighted by the heat that each mode carries, and that of the free path needn't be the product of the other two. These medians follow whichever modes still carry the heat, so more scattering can raise them.", "Branches are counted from the lowest at each wavevector.", "The phonons' mesh has 990 wavevectors, and a listed mode's share of the heat is that of all its equivalent wavevectors together. The modes nearest Γ also stand for the longer waves that the mesh misses, so their shares, and those of the lowest frequencies, depend on the mesh.", "Tunnelling between branches is in the conductivity, and is left out of the shares of the heat and of the medians.", "An element's sites are numbered in the order in which the structure lists them.", "Wavevectors q are in the reciprocal axes of the conventional cell.", "The remaining notes are on the crystal's structure and ground state.", "The gap in r²SCAN+rVV10 is typically 20 to 30% too narrow, by our tests."], "values": {"conductivity_W_per_m_K": 3.2, "conductivity_by_axis_W_per_m_K": {"a": 3.5, "b": 3.4, "c": 2.7}, "isotopically_pure_conductivity_W_per_m_K": 3.2, "conductivity_in_100_nm_grains_W_per_m_K": 2.1, "conductivity_by_axis_within_one_100_nm_grain_W_per_m_K": {"a": 2.4, "b": 2.2, "c": 1.7}, "frequency_below_which_heat_is_carried_in_100_nm_grains_cm-1": {"50%": 70, "90%": 138}, "percent_of_heat_by_the_lowest_three_branches_in_100_nm_grains": 54, "lattice_thermal_diffusivity_mm2_per_s": 2.2, "isochoric_heat_capacity_MJ_per_m3_K": 1.44, "heat_carriers": {"median_free_path_nm": 25, "median_speed_km_per_s": 2.4, "median_lifetime_ps": 8.6, "percent_of_heat_capacity_that_carries_half_the_heat": 1.0}, "frequency_below_which_heat_is_carried_cm-1": {"50%": 47, "90%": 127}, "percent_of_heat_by_frequency_cm-1": {"0 to 20": 18, "20 to 40": 27, "40 to 60": 15, "60 to 80": 13, "80 to 100": 9, "100 to 120": 7, "120 to 140": 6, "140 to 160": 3, "over 160": 3}, "percent_of_heat_by_branch": {"1": 35, "2": 17, "3": 16, "4": 6, "5": 3, "6": 2, "7 to 30": 21}, "modes_that_carry_the_most_heat": [{"branch": 1, "at": "q = (1/15, 1/11, 1/3)", "equivalent_wavevectors": 8, "frequency_cm-1": 22, "speed_km_per_s": 2.5, "lifetime_ps": 120, "percent_of_heat": 4.3}, {"branch": 2, "at": "q = (1/15, 0, 1/3)", "equivalent_wavevectors": 4, "frequency_cm-1": 18, "speed_km_per_s": 2.5, "lifetime_ps": 160, "percent_of_heat": 3.1}, {"branch": 2, "at": "q = (0, 1/11, 0)", "equivalent_wavevectors": 2, "frequency_cm-1": 13, "speed_km_per_s": 2.5, "lifetime_ps": 270, "percent_of_heat": 3.0}, {"branch": 1, "at": "q = (1/15, 0, 1/3)", "equivalent_wavevectors": 4, "frequency_cm-1": 18, "speed_km_per_s": 2.4, "lifetime_ps": 150, "percent_of_heat": 2.8}, {"branch": 1, "at": "q = (1/15, 0, 0)", "equivalent_wavevectors": 2, "frequency_cm-1": 13, "speed_km_per_s": 2.5, "lifetime_ps": 230, "percent_of_heat": 2.8}, {"branch": 1, "at": "q = (0, 0, 1/3)", "equivalent_wavevectors": 2, "frequency_cm-1": 13, "speed_km_per_s": 2.5, "lifetime_ps": 220, "percent_of_heat": 2.7}, {"branch": 1, "at": "q = (0, 1/11, 0)", "equivalent_wavevectors": 2, "frequency_cm-1": 13, "speed_km_per_s": 2.5, "lifetime_ps": 250, "percent_of_heat": 2.7}, {"branch": 3, "at": "q = (0, 1/11, 1/3)", "equivalent_wavevectors": 4, "frequency_cm-1": 34, "speed_km_per_s": 4.8, "lifetime_ps": 28, "percent_of_heat": 2.0}], "heat_capacity_weighted_anharmonic_linewidth_percent_of_frequency": 3.2, "that_linewidth_without_four_phonon_scattering_percent": 2.0, "cubic_forces_at_classical_thermal_displacements_percent_of_harmonic": 25, "four_phonon_percent_of_heat_carrying_phonons_scattering": 12, "tunnelling_percent_of_conductivity": 7}, "structure": {"cell": {"a": 4.301, "b": 6.108, "c": 21.57}, "sites": [["Ba", "2a", 0, 0, 0], ["Sr", "4i", 0, 0, 0.2023], ["Sr", "4i", 0, 0, 0.3983], ["S", "2d", 0.5, 0, 0.5], ["S", "4j", 0.5, 0, 0.106], ["S", "4j", 0.5, 0, 0.3007]], "relaxed_in": "r²SCAN+rVV10", "starting_structure": "a calculated one from the Alexandria database"}, "ground_state": {"method": "r²SCAN+rVV10", "program": "dft", "energy_above_hull_meV_per_atom": 14, "magnetic_order": "none"}, "notes_on_the_results": {"notes": ["The conductivity would be 14% higher without four-phonon scattering, and unchanged in the relaxation-time approximation.", "Our own correction for the longest sound waves, which phono3py's mesh samples poorly, gives 11% of the conductivity.", "The grains' walls are taken to scatter every phonon. The conductivity in grains includes 0.23 W/(m K) of tunnelling, which was calculated again with the walls' scattering added to the modes' widths. The values by axis within one grain include tunnelling.", "Tunnelling isn't calculated again for the mean values without four-phonon scattering and with one isotope of each element, but is held at 0.23 W/(m K).", "By the fitted force constants, the lowest optical mode at Γ is 70 cm⁻¹, moving the atoms mostly along b, with 43% of its kinetic energy on Sr (41% on Sr1), 41% on Ba and 15% on S; and the lowest mode of the waves that double the cell, at the zone-boundary point q = (0, 0, 1), is 38 cm⁻¹, moving the atoms mostly along b, with 43% of its kinetic energy on Ba, 36% on Sr (32% on Sr2) and 20% on S. Under 40 cm⁻¹ the fit can be off by tens of cm⁻¹, and can hide a weak instability. A mode can be low because its atoms are heavy, so these shares needn't show which atom is held most loosely.", "A separate calculation of its harmonic spectrum, by frozen waves, found no imaginary mode at its own wavevectors."]}, "run_times": {"this_property": ["Drawing of randomly displaced supercells: 1 s on 4 vCPUs (AMD EPYC).", "r²SCAN+rVV10 single point, 132 runs: from 7 s (30 atoms, 8 k-points) to 21 s (50 atoms, 16 k-points) on 16 vCPUs (AMD EPYC), summing to 27 min.", "r²SCAN DFPT permittivity and Born charges with their ground state (10 atoms, 64 k-points, further k-points of its own for the field's response): 20 s on 16 vCPUs (AMD EPYC).", "phono3py and FourPhonon, phonon Boltzmann transport with three-phonon scattering and randomly sampled four-phonon processes, after a fit of force constants to given forces (10 atoms, 990 three-phonon q-points): 4.5 min on 16 vCPUs (AMD EPYC).", "Together these used 8.4 vCPU-hours."]}}